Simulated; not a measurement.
{"formula": "Mn2Ni2IrPtAl2", "space_group": "P-4m2", "property": "orbital make-up of the electronic states", "method": {"name": "r²SCAN, with Löwdin's projections of the states", "program": "our DFT code", "known_error": "In our tests on 61 crystals, our DFT code and VASP agreed within 0.05 eV on a centre and 1 point on a share nine times in ten, but another choice of orbitals often changes a share by 10 to 60% of itself, and typically moves a centre by 0.1 eV, or by 0.3 for an early metal's d and 0.7 for a metal's p."}, "notes": ["Our DFT code projects the states on free atoms' orbitals, made orthogonal by Löwdin's method, and our own script averages over energy, so counts and shares are approximate.", "A shell's centre is the mean energy of the middle 80% of its filled states, over all its element's atoms, and its marks are the means around their 10% and 90% points. Its count includes its share of the bonds, so a formally empty shell has one too.", "Energies are from the Fermi level, and states are counted down to −12 eV, or −17 for Al 3p. A shell may have gaps between its marks, so its centre is a mean and needn't be a level. Weight in a distant band can pull a mark far out, and the centre too.", "Densities of states are of both spins, and are converged to about 5%, except beside narrow peaks and in dips. Those at the Fermi level are averaged over about 0.1 eV, so beside a steep edge they take in its tail.", "The rest of the states lies in shells that aren't named, such as most elements' outer s, or in no orbital, as between the atoms. Most metals' empty p shells aren't projected on, so their neighbours' counts and shares take in part of that weight.", "These states are calculated without spin–orbit coupling, which would split Ir 5d and Pt 5d.", "The remaining notes are on the crystal's structure and ground state.", "r²SCAN can give a metal moments that are too large, or that the real one lacks, and can choose the wrong order."], "values": {"filled_shells": {"Mn 3d": {"electrons_per_atom": 5.6, "centre_eV": -3.07, "lower_mark_eV": -5.3, "upper_mark_eV": -1.3}, "Ni 3d": {"electrons_per_atom": 8.8, "centre_eV": -2.52, "lower_mark_eV": -4.3, "upper_mark_eV": -1.5}, "Ir 5d": {"electrons_per_atom": 8.2, "centre_eV": -3.51, "lower_mark_eV": -5.6, "upper_mark_eV": -1.4}, "Pt 5d": {"electrons_per_atom": 9.1, "centre_eV": -4.48, "lower_mark_eV": -6.1, "upper_mark_eV": -2.1}, "Al 3p": {"electrons_per_atom": 2.6, "centre_eV": -4.34, "lower_mark_eV": -7.3, "upper_mark_eV": -1.2}}, "states_at_the_fermi_level_per_eV_per_atom": 0.45, "mean_states_per_eV_per_atom_in_ranges_from_the_fermi_level": {"−1.5 to 0 eV": 0.44, "−0.3 to 0 eV": 0.4, "0 to 0.3 eV": 0.45, "0 to 1.5 eV": 0.45}, "shares_at_the_fermi_level_percent": {"Ni 3d": 42, "Al 3p": 15, "Mn 3d": 12, "Pt 5d": 9, "Ir 5d": 8, "the rest": 14}, "states_at_the_fermi_level_per_eV_per_atom_of_its_element": {"Mn 3d": 0.21, "Ni 3d": 0.74, "Ir 5d": 0.29, "Pt 5d": 0.34, "Al 3p": 0.26}}, "structure": {"cell": {"a": 4.189, "c": 6.043}, "sites": [["Mn", "2g", 0, 0.5, 0.2483], ["Ni", "1a", 0, 0, 0], ["Ni", "1c", 0.5, 0.5, 0.5], ["Ir", "1b", 0.5, 0.5, 0], ["Pt", "1d", 0, 0, 0.5], ["Al", "2g", 0, 0.5, 0.7539]], "relaxed_in": "r²SCAN", "starting_structure": "a calculated one from the Open Quantum Materials Database"}, "ground_state": {"method": "r²SCAN", "program": "our DFT code", "energy_above_hull_meV_per_atom": 26, "magnetic_order": "ferromagnetic"}, "notes_on_the_results": {"notes": ["Within 1.5 eV of the Fermi level the density of states, per eV and atom and averaged over about 0.1 eV, is highest (1.29) at the lower end of that range. Within 1.5 eV of the Fermi level it is lowest (0.23) at −0.55 eV."]}, "run_times": {"this_property": ["Our DFT code, r²SCAN single point with density of states (8 atoms, 486 k-points, 2,816-point k-mesh for the density of states, spin-polarised): 63 s on 16 vCPUs (AMD EPYC)."]}}